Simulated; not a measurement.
{"formula": "C15H15MnN4O5", "space_group": "P-1", "property": "relaxed structure and formation energy", "method": {"name": "r²SCAN+rVV10", "program": "dft", "known_error": "On molecular and organic crystals with hydrogen in our tests, none with a Hubbard U, it put 14 formation energies 0.1 eV per atom below their measured enthalpies, and made volumes 5% too small, on average. Its competing phases and elements may have used any of our builds. Put on one zero, their energies agreed within 0.13 meV per atom in nine of ten, but about one magnetic run in fifty ended in another state."}, "notes": ["The hull is built from a list of measured and predicted phases of these elements, in the same method. Most of those were relaxed by a learned potential and then loosely by DFT, which in a few left the potential's cell as it was.", "In our tests the cohesive energies of 22 transition metals missed by 0.4 eV per atom on average, and a compound carries its elements' errors in proportion.", "The formation energy leaves out zero-point energy, which matters with so much hydrogen.", "The cohesive energy is relative to free atoms, and not to free molecules.", "An organic compound can lie far above the hull and still keep, since its bonds change only over high barriers.", "The groups are judged by their atoms' distances, and leave out bonds to metals.", "A label such as C1 counts that element's sites, in the structure's order.", "The formation energy is relative to antiferromagnetic δ-Mn (lower in r²SCAN+rVV10 than its usual form), graphite, O₂ molecules, N₂ molecules and H₂ molecules.", "Our list of phases has no other structure of this formula, so none was compared.", "In a crystal of molecules, the gap in r²SCAN+rVV10 was typically 35 to 45% narrower than by G₀W₀ in our tests."], "values": {"formation_energy_eV_per_atom": -0.29, "energy_above_hull_meV_per_atom": 241, "cohesive_energy_eV_per_atom": 4.98, "band_gap_eV": 3.45, "gap_is_direct": false, "least_direct_gap_eV": 3.47, "density_g_per_cm3": 1.66, "volume_Å3_per_atom": 9.69, "magnetic_order": "none", "covalent_groups_of_non_metals_per_formula_unit": {"C12H15N4O2": 1, "CO": 3}, "dimensions_of_bonding": 0, "is_polar": false, "nearest_neighbours_Å": {"C–H": 1.08, "C–O": 1.15, "C–N": 1.34, "Mn–C": 1.76}, "neighbours": {"Mn": "3 C (1 at 1.76, 1 at 1.78 and 1 at 1.79 Å), 1 O at 2.03 Å and 2 N at 2.05 and 2.07 Å [MnC₃ON₂ octahedron, uneven bonds, angles 84 to 95°]", "C1": "1 H at 1.09 Å, 2 N at 1.44 and 1.45 Å and 1 C at 1.56 Å", "C2, C8, C13 and C14": "3 H at 1.09 Å and 1 C at 1.48 to 1.49 Å", "C3, C7, C10 and C11": "1 N at 1.34 to 1.36 Å and 2 C at 1.38 to 1.49 Å", "C4": "2 O at 1.23 and 1.27 Å (126° apart) and 1 C at 1.56 Å", "C5, C6 and C15": "1 O at 1.15 Å and 1 Mn at 1.76 to 1.79 Å (O–C–Mn 173 to 178°)", "C9 and C12": "1 H at 1.08 Å and 2 C at 1.38 to 1.40 Å (C–C–C 107°)", "O1, O2, O3 and O5": "1 C at 1.15 to 1.23 Å", "O4": "1 C at 1.27 Å and 1 Mn at 2.03 Å (C–O–Mn 123°)", "N1 and N4": "1 C at 1.34 Å, 1 N at 1.36 Å (C–N–N 106°) and 1 Mn at 2.05 to 2.07 Å", "N2 and N3": "2 C at 1.36 to 1.45 Å and 1 N at 1.36 Å", "H1, H2, H3, H4, H5, H6, H7, H8, H9, H10, H11, H12, H13, H14 and H15": "1 C at 1.08 to 1.09 Å"}, "lowest_mixture_of_other_formulas": [{"formula": "C", "share_of_atoms": 0.348}, {"formula": "NH4CH2O2N", "space_group": "Ibam", "share_of_atoms": 0.298, "formation_energy_eV_per_atom": -0.731, "structure_is_from": "the Materials Project"}, {"formula": "NH3·H2O", "space_group": "Pbca", "share_of_atoms": 0.263, "formation_energy_eV_per_atom": -0.675}, {"formula": "Mn3O4", "space_group": "I4_1/amd", "share_of_atoms": 0.058, "formation_energy_eV_per_atom": -2.125}, {"formula": "NH3", "space_group": "P2_13", "share_of_atoms": 0.033, "formation_energy_eV_per_atom": -0.365, "structure_is_from": "the Materials Project"}], "energy_above_that_mixture_meV_per_atom": 241}, "structure": {"cell": {"a": 8.017, "b": 10.202, "c": 10.596, "alpha": 103.88, "beta": 111.47, "gamma": 92.39}, "sites": [["Mn", "2i", 0.2116, 0.1582, 0.2842], ["C", "2i", 0.0226, 0.3866, 0.1692], ["C", "2i", 0.0423, 0.6759, 0.3527], ["C", "2i", 0.1392, 0.5668, 0.4048], ["C", "2i", 0.1475, 0.3315, 0.0918], ["C", "2i", 0.1868, 0.1059, 0.4243], ["C", "2i", 0.1866, 0.9838, 0.1889], ["C", "2i", 0.2122, 0.9142, 0.8337], ["C", "2i", 0.2132, 0.0524, 0.8115], ["C", "2i", 0.2543, 0.5645, 0.5382], ["C", "2i", 0.2966, 0.7269, 0.8991], ["C", "2i", 0.3106, 0.4353, 0.5247], ["C", "2i", 0.3627, 0.8497, 0.8897], ["C", "2i", 0.3922, 0.62, 0.9555], ["C", "2i", 0.44, 0.3846, 0.6378], ["C", "2i", 0.4474, 0.148, 0.3605], ["O", "2i", 0.1593, 0.3851, 0.0023], ["O", "2i", 0.172, 0.0747, 0.5176], ["O", "2i", 0.1794, 0.8692, 0.1383], ["O", "2i", 0.2315, 0.2353, 0.1295], ["O", "2i", 0.4053, 0.8715, 0.5886], ["N", "2i", 0.0603, 0.8337, 0.8078], ["N", "2i", 0.114, 0.7207, 0.8488], ["N", "2i", 0.1309, 0.4427, 0.3183], ["N", "2i", 0.233, 0.3607, 0.3899], ["H", "2i", 0.0429, 0.5335, 0.8739], ["H", "2i", 0.0692, 0.7656, 0.4408], ["H", "2i", 0.085, 0.7045, 0.2749], ["H", "2i", 0.1039, 0.3566, 0.6988], ["H", "2i", 0.0986, 0.0576, 0.7189], ["H", "2i", 0.2098, 0.1277, 0.9031], ["H", "2i", 0.2958, 0.6472, 0.6334], ["H", "2i", 0.3367, 0.0808, 0.7978], ["H", "2i", 0.3387, 0.5185, 0.8823], ["H", "2i", 0.3712, 0.3157, 0.6739], ["H", "2i", 0.3763, 0.6156, 0.0526], ["H", "2i", 0.5032, 0.8865, 0.9182], ["H", "2i", 0.4651, 0.6706, 0.3984], ["H", "2i", 0.4641, 0.3586, 0.023], ["H", "2i", 0.5172, 0.4709, 0.7279]], "relaxed_in": "r²SCAN+rVV10", "before_relaxation": {"source": "a measured one from the Crystallography Open Database", "space_group": "P-1", "cell": {"a": 8.14, "b": 10.367, "c": 10.782, "alpha": 103.9, "beta": 111.36, "gamma": 91.85}, "sites": [["Mn", "2i", 0.2091, 0.1597, 0.283], ["C", "2i", 0.0234, 0.3839, 0.1666], ["C", "2i", 0.0403, 0.6718, 0.345], ["C", "2i", 0.135, 0.5636, 0.3976], ["C", "2i", 0.1486, 0.3285, 0.092], ["C", "2i", 0.1865, 0.1045, 0.4221], ["C", "2i", 0.1884, 0.9852, 0.1891], ["C", "2i", 0.2095, 0.9095, 0.8334], ["C", "2i", 0.2115, 0.0451, 0.8092], ["C", "2i", 0.2466, 0.5617, 0.5289], ["C", "2i", 0.292, 0.7259, 0.9004], ["C", "2i", 0.3025, 0.4344, 0.5179], ["C", "2i", 0.357, 0.8448, 0.8898], ["C", "2i", 0.3865, 0.6202, 0.9582], ["C", "2i", 0.4301, 0.3849, 0.631], ["C", "2i", 0.4453, 0.1501, 0.359], ["O", "2i", 0.1611, 0.3817, 0.0048], ["O", "2i", 0.1746, 0.0698, 0.5122], ["O", "2i", 0.1835, 0.8734, 0.1399], ["O", "2i", 0.2302, 0.2329, 0.1292], ["O", "2i", 0.4093, 0.8672, 0.5919], ["N", "2i", 0.0589, 0.8321, 0.808], ["N", "2i", 0.1119, 0.7206, 0.8507], ["N", "2i", 0.1279, 0.4406, 0.3137], ["N", "2i", 0.228, 0.3592, 0.386], ["H", "2i", 0.032, 0.5494, 0.8695], ["H", "2i", 0.064, 0.749, 0.416], ["H", "2i", 0.073, 0.696, 0.274], ["H", "2i", 0.085, 0.351, 0.701], ["H", "2i", 0.114, 0.052, 0.726], ["H", "2i", 0.202, 0.11, 0.886], ["H", "2i", 0.281, 0.6358, 0.611], ["H", "2i", 0.324, 0.069, 0.805], ["H", "2i", 0.34, 0.531, 0.899], ["H", "2i", 0.37, 0.323, 0.659], ["H", "2i", 0.374, 0.619, 0.042], ["H", "2i", 0.477, 0.8763, 0.9126], ["H", "2i", 0.484, 0.66, 0.399], ["H", "2i", 0.49, 0.3622, 0.023], ["H", "2i", 0.493, 0.458, 0.708]]}}, "measured": ["Measured at 133 K: a = 8.140 Å, b = 10.367 Å, c = 10.782 Å, α = 103.90°, β = 111.36° and γ = 91.85° (Mede et al., Dalton transactions, 2017; COD 7041756). The relaxed volume is 5.0% smaller. In the measured cell, the relaxed fractional coordinates put every atom but H within 0.10 Å of its measured place, and every H within 0.27 Å. A measured place of H is often rough, above all where it was found with X-rays, which hardly see H and put it too near the atom that it is bonded to."], "notes_on_the_results": {"notes": ["DFT reaches this structure both by itself and after a learned potential has taken the relaxation's first steps. No distortion of lower symmetry was looked for, except any that an order of spins or orbitals brings, so the crystal may be unstable against one.", "The strongest bonds, judged by their lengths, form separate MnC₁₅O₅N₄H₁₅ groups, and the shortest contact between those is O–H at 2.28 Å. Between atoms other than H it is O–O at 2.90 Å.", "No moments survive from a start with parallel spins.", "The band gap is indirect, from the zone-boundary point k = (0.5, 0, 0) to the zone-boundary point k = (0.5, −0.5, 0). The least direct gap lies at a point near k = (0.43, −0.41, 0.14). Here k is in the reciprocal axes of the conventional cell."]}, "run_times": {"relaxation_and_ground_state": ["The learned potential PET-OMat, first guess at the structure, which DFT may not use (80 atoms): 64 s on 4 vCPUs (AMD EPYC).", "r²SCAN+rVV10 single point, 2 runs (80 atoms, spin-polarised): 23 s (12 k-points) and 26 s (18 k-points) on 16 vCPUs (Intel Xeon).", "r²SCAN+rVV10 relaxation, 4 runs (80 atoms): from 23 s (8 k-points, 12 steps) to 63 s (12 k-points, 16 steps) on 16 vCPUs, summing to 2.5 min.", "r²SCAN+rVV10 single point with band energies, 3 runs (80 atoms, 18 k-points): from 22 s (bands at 45 k-points) to 48 s (bands at 60 k-points) on 16 vCPUs, summing to 2.0 min.", "Together these used 88 vCPU-minutes."]}}